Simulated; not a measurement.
{"material": "amorphous Ge₃₈Se₆₂", "nominal_atomic_percent": {"Ge": 38.0, "Se": 62.0}, "how_its_cells_were_made": "A learned potential (a NEP) cooled 6 melts of about 100 atoms (starting temperature 1200 K) at 0.7 K/ps, under 0.3 GPa, and another, PET-MAD, annealed them. VASP, in r²SCAN+rVV10 without spin, then relaxed each glass's atoms and volume at 0 K. The melts were cooled under a load, which was chosen to bring six trial glasses near their measured densities. So fast a quench leaves more disorder than a real glass has, and the composition may really crystallise or unmix.", "cell": "Number 2 of 6. One cell's values scatter about the glass's.", "atoms_in_the_cell": {"Ge": 38, "Se": 62}, "structure": {"method": "A learned potential's quench, last relaxed in r²SCAN+rVV10 by our DFT code.", "cubic_cell_side_angstrom": 14.247, "positions_angstrom": {"Ge": [[5.58, 0.78, 8.21], [9.89, 2.91, 9.07], [1.93, 11.68, 9.66], [2.76, 6.13, 10.86], [13.96, 10.17, 3.45], [1.27, 6.03, 7.67], [1.37, 11.67, 6.01], [0.41, 14.04, 6.3], [2.5, 1.78, 4.18], [0.2, 9.66, 6.71], [3.5, 4.93, 5.24], [10.03, 9.61, 7.77], [7.76, 13.35, 5.81], [13.62, 10.81, 0.03], [7.61, 2.37, 9.82], [7.38, 10.8, 13.02], [1.97, 2.29, 10.01], [8.65, 9.15, 9.97], [9.9, 6.09, 9.25], [12.63, 5.43, 3.32], [8.32, 12.73, 3.42], [7.92, 9.33, 4.31], [1.15, 1.74, 13.84], [4.03, 7.43, 0.07], [5.2, 7.38, 2.88], [10.15, 5.28, 1.62], [6.39, 9.9, 7.16], [1.16, 5.03, 4.47], [12.67, 12.11, 8.73], [2.93, 4.26, 13.69], [11.41, 10.87, 12.15], [9.17, 3.93, 12.71], [4.82, 8.98, 11.15], [4.23, 0.83, 12.27], [6.7, 13.61, 0.16], [8.89, 1.85, 1.48], [11.25, 0.41, 6.78], [0.69, 13.34, 1.97]], "Se": [[0.03, 13.89, 8.7], [9.94, 14.2, 2.47], [2.0, 8.13, 6.84], [4.33, 7.33, 9.51], [6.21, 3.06, 8.04], [8.32, 8.18, 6.42], [3.18, 11.48, 7.53], [12.73, 9.07, 5.19], [5.5, 14.04, 6.04], [3.31, 4.76, 7.63], [13.88, 10.05, 9.0], [9.06, 1.12, 6.26], [13.88, 5.01, 6.33], [11.59, 12.05, 14.19], [11.53, 12.27, 6.67], [8.79, 5.86, 13.97], [11.71, 1.43, 8.92], [2.09, 7.11, 12.97], [9.68, 4.6, 7.42], [6.61, 1.62, 0.91], [3.32, 1.95, 0.48], [7.04, 3.61, 11.75], [2.01, 10.56, 3.99], [9.7, 10.78, 3.69], [0.81, 3.04, 3.2], [11.48, 7.72, 8.91], [4.55, 3.03, 4.28], [0.53, 3.89, 13.25], [6.59, 10.49, 10.46], [5.88, 7.73, 12.89], [10.92, 12.3, 10.31], [10.18, 2.04, 13.7], [2.71, 13.87, 3.18], [1.47, 11.9, 0.26], [3.03, 10.42, 11.51], [13.71, 0.84, 0.97], [12.93, 1.15, 5.28], [7.83, 6.87, 10.04], [4.61, 5.55, 1.42], [8.06, 11.77, 7.55], [7.53, 7.8, 2.54], [2.2, 1.35, 6.49], [1.68, 0.46, 11.87], [0.58, 6.06, 9.94], [10.81, 4.36, 10.88], [10.67, 7.03, 3.08], [4.77, 12.85, 13.3], [13.51, 8.97, 1.49], [7.2, 0.04, 9.8], [8.93, 3.68, 2.95], [13.46, 9.7, 12.18], [13.14, 12.41, 3.24], [3.88, 9.07, 1.77], [8.51, 13.01, 12.99], [0.62, 6.64, 2.91], [5.89, 10.42, 4.77], [12.27, 4.59, 0.99], [9.55, 9.34, 12.29], [4.91, 6.84, 5.16], [3.71, 3.91, 11.17], [6.42, 12.24, 2.1], [3.59, 0.38, 9.48]]}}, "density": {"method": "The volume that VASP's r²SCAN+rVV10 gave after the learned potential's quench.", "known_error": "It was about 4% under the measured density in 32 chalcogenide glasses and films.", "g_per_cm3": 4.4}, "thermal_conductivity": {"method": "Calculated by the harmonic theory of Allen and Feldman, in r²SCAN+rVV10 without spin, by our plane-wave PAW DFT code. That relaxed the cell's atoms again at its volume, to 0.003 eV/Å, and found its force constants by perturbation theory, at 300 eV and Γ. They were interpolated to 4×4×4 wavevectors, with the long-ranged forces of the Born charges. A mode's diffusivity sums its couplings to the others by the heat flux, and we gave that sum's delta function a Gaussian's standard deviation of 0.42 meV, which is four spacings of the lower half of the modes. The modes have Bose–Einstein statistics, and the structure is frozen at every temperature. Anharmonicity, the long free paths of sound waves, any electrons' heat and a film's interfaces are left out.", "known_error": "It usually reads low, and it failed its check on changes. For about 35 chalcogenide glasses and films at room temperature, it gave a median of about 0.75 of the measured value, and 0.6 to 1.15 for eight in ten. Most bulk selenides read about 0.7, as did Ge₂Sb₂Te₅, the best-measured film, while one laboratory's films and two Te-rich glasses mostly read high. It followed the changes among bulk Ge–Ga–Se glasses, but among like tellurides it did worse than assuming none. Other temperatures are unchecked, and many such glasses soften or crystallise below 600 K.", "at_300_k_w_per_m_k": 0.18, "along_x_y_and_z_at_300_k_w_per_m_k": [0.134, 0.185, 0.221], "by_temperature_w_per_m_k": {"100 K": 0.156, "150 K": 0.169, "200 K": 0.175, "250 K": 0.178, "300 K": 0.18, "400 K": 0.182, "500 K": 0.183, "600 K": 0.183}}, "dielectric_response": {"method": "Perturbation theory in r²SCAN+rVV10 by our DFT code, on one shifted k-point, with the ions' part from the harmonic modes at Γ. One soft mode can dominate that part in a cell.", "known_error": "These weren't checked against measurements, and defect levels in a quenched cell's gap can inflate them. In 99 chalcogenide cells the electronic constant was a median 6% above that of a method in VASP, and the static one 9%. In this cell, the program warned that the k-points may be too few for this response.", "electronic_dielectric_constant": 7.43, "static_dielectric_constant": 11.5, "mean_born_charges_e": {"Ge": 2.33, "Se": -1.43}}, "run_times": ["r²SCAN+rVV10 relaxation, perturbation theory with a field and Allen–Feldman sums in our DFT code (100 atoms): 965 s on 16 vCPUs (AMD EPYC)."]}